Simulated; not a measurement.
{"formula": "Sc3AsP2", "space_group": "P-3m1", "property": "band gap", "method": {"name": "HSE06, without phonons or spin–orbit coupling", "program": "dft", "known_error": "In our tests HSE06 closed several narrow gaps, of up to 0.3 eV, and an optical one of 0.75 eV. A zero can also be false where the real crystal has a lower symmetry."}, "values": {"band_gap_eV": 0.0}, "structure": {"cell": {"a": 3.796, "c": 9.306}, "sites": [["Sc", "1a", 0, 0, 0], ["Sc", "2d", "1/3", "2/3", 0.3268], ["As", "1b", 0, 0, 0.5], ["P", "2d", "1/3", "2/3", 0.836]], "relaxed_in": "r²SCAN", "starting_structure": "a calculated one from the Open Quantum Materials Database"}, "ground_state": {"method": "r²SCAN", "program": "dft", "energy_above_hull_meV_per_atom": 3, "band_gap_eV": 0.0, "magnetic_order": "none"}, "run_times": {"this_property": ["HSE06 single point with band energies (6 atoms, 144 k-points, bands at 1 k-point): 12 s on 16 vCPUs (AMD EPYC)."]}}